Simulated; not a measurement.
{"material": "amorphous Ni₈₂Co₁₂P₆", "nominal_atomic_percent": {"Co": 12.0, "Ni": 82.0, "P": 6.0}, "how_its_cells_were_made": "The learned potential PET-OMat-S 1.0 cooled 6 melts of about 100 atoms (starting temperature 1700 to 1900 K) at 21 to 180 K/ps, with its pressure corrected to DFT's, to 45% of their starting temperature, and then to 300 K in a few ps. VASP, in r²SCAN at one k-point, with collinear spin from a ferromagnetic start, then relaxed each glass's atoms and volume at 0 K. So fast a quench leaves more disorder than a real glass has, and the composition may really crystallise or unmix.", "cell": "Number 1 of 3. One cell's values scatter about the glass's.", "atoms_in_the_cell": {"Co": 12, "Ni": 82, "P": 6}, "structure": {"method": "A learned potential's quench, relaxed in r²SCAN by VASP.", "cubic_cell_side_angstrom": 10.265, "positions_angstrom": {"Co": [[5.0, 7.11, 5.35], [10.22, 7.28, 2.07], [3.53, 2.78, 7.48], [1.77, 10.18, 9.99], [4.9, 5.0, 1.26], [0.38, 9.28, 8.22], [5.02, 0.58, 0.4], [8.64, 4.42, 4.34], [6.51, 1.15, 8.61], [8.79, 5.84, 0.56], [5.26, 1.41, 6.6], [6.67, 7.82, 6.92]], "Ni": [[0.81, 3.9, 4.1], [9.23, 3.47, 0.46], [8.16, 4.39, 6.75], [5.09, 6.61, 9.61], [7.55, 2.12, 6.37], [1.18, 6.2, 4.29], [5.92, 3.44, 7.61], [7.4, 4.21, 1.94], [2.7, 1.56, 1.39], [3.59, 8.57, 9.54], [2.41, 9.96, 3.89], [4.01, 0.45, 8.33], [5.92, 0.42, 4.59], [6.76, 4.63, 9.79], [9.67, 2.34, 5.23], [0.24, 1.29, 1.18], [8.81, 8.77, 3.31], [3.36, 9.46, 1.54], [6.93, 8.37, 4.69], [4.46, 8.8, 3.78], [2.51, 9.12, 7.4], [7.34, 10.02, 0.08], [8.71, 6.7, 7.2], [7.42, 7.11, 9.25], [1.58, 4.42, 8.09], [5.63, 8.46, 0.7], [4.28, 0.87, 2.98], [2.95, 3.86, 0.29], [4.64, 4.79, 6.0], [0.17, 0.71, 3.61], [6.24, 5.73, 7.63], [6.53, 9.34, 2.61], [9.3, 1.09, 9.41], [3.84, 7.13, 1.45], [3.32, 3.79, 2.77], [3.6, 6.0, 3.85], [1.51, 1.18, 7.88], [1.94, 6.9, 8.44], [0.88, 0.03, 5.85], [3.95, 4.93, 8.39], [8.32, 9.09, 8.4], [7.01, 10.08, 6.65], [4.18, 7.28, 7.5], [0.68, 7.5, 6.52], [9.9, 5.01, 2.42], [1.6, 7.78, 0.43], [0.99, 9.51, 2.02], [5.72, 6.99, 2.93], [8.34, 0.44, 4.67], [1.13, 3.33, 1.8], [2.19, 1.98, 3.85], [8.05, 8.06, 1.18], [9.29, 2.66, 2.8], [2.51, 5.83, 6.31], [0.54, 8.54, 4.33], [1.99, 5.64, 1.99], [0.8, 5.24, 0.01], [4.56, 2.63, 4.66], [1.6, 2.81, 6.1], [0.14, 5.0, 6.22], [3.12, 0.86, 5.88], [7.15, 2.48, 3.86], [5.66, 4.64, 3.58], [7.03, 5.98, 5.23], [4.74, 9.3, 6.26], [9.99, 2.9, 7.56], [2.27, 7.8, 2.96], [9.89, 7.23, 9.21], [9.78, 9.3, 0.23], [8.5, 0.47, 2.02], [2.77, 8.05, 5.34], [9.37, 4.94, 8.69], [5.77, 9.08, 8.66], [0.93, 2.72, 9.64], [9.26, 6.76, 4.84], [8.0, 2.94, 8.69], [7.22, 2.16, 0.53], [5.19, 2.79, 1.82], [5.01, 2.83, 9.66], [9.27, 0.68, 7.08], [7.99, 6.38, 2.94], [9.0, 8.82, 6.01]], "P": [[2.86, 4.13, 4.89], [6.46, 3.8, 5.45], [6.42, 1.14, 2.34], [2.98, 1.91, 9.53], [6.64, 6.34, 1.02], [2.96, 5.98, 10.11]]}}, "density": {"method": "The volume that VASP's r²SCAN gave after the learned potential's quench.", "known_error": "Against 31 measured amorphous metals it was 3% high on average, and its root-mean-square error in a change was 9%.", "g_per_cm3": 8.76}}